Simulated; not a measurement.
{"formula": "Hf2Se3", "space_group": "Cc", "property": "relaxed structure and formation energy", "method": {"name": "r²SCAN", "program": "dft", "known_error": "On compounds other than oxides and halides in our tests, it missed measured formation enthalpies by 0.06 eV per atom and volumes by 1.6% on average. Its competing phases and elements may have used any of our builds. Put on one zero, their energies agreed within 0.13 meV per atom in nine of ten, but about one magnetic run in fifty ended in another state."}, "notes": ["A learned potential took the relaxation's first steps, and DFT finished it. No distortion of lower symmetry was looked for, except any that an order of spins or orbitals brings, so the crystal may be unstable against one.", "The values with spin–orbit coupling rest on a further run, with no atom moved. All the others leave it out.", "The hull is built from a list of measured and predicted phases of these elements, in the same method. Most of those were relaxed by a learned potential and then loosely by DFT, which in a few left the potential's cell as it was.", "In our tests the cohesive energies of 22 transition metals missed by 0.4 eV per atom on average, and a compound carries its elements' errors in proportion.", "The states at the Fermi level are averaged over about 0.1 eV.", "A label such as Hf1 counts that element's sites, in the structure's order.", "The formation energy is relative to hcp Hf and trigonal Se."], "caution": "Some of these results are doubtful; see the notes after them.", "structure": {"cell": {"a": 11.178, "b": 6.45, "c": 13.072, "beta": 106.54}, "sites": [["Hf", "4a", 0, 0.0855, 0], ["Hf", "4a", 0.0779, 0.4153, 0.233], ["Hf", "4a", 0.1675, 0.4184, 0.4998], ["Hf", "4a", 0.3261, 0.087, -0.0018], ["Se", "4a", 0.0393, 0.2396, 0.6267], ["Se", "4a", 0.12, 0.0828, 0.3679], ["Se", "4a", 0.2156, 0.2428, 0.1302], ["Se", "4a", 0.2894, 0.4165, 0.8676], ["Se", "4a", 0.3689, 0.2527, 0.6275], ["Se", "4a", 0.4551, 0.0825, 0.3719]], "relaxed_in": "r²SCAN", "before_relaxation": {"source": "a calculated one from the Materials Project", "space_group": "Cc", "cell": {"a": 11.153, "b": 6.433, "c": 13.058, "beta": 106.51}, "sites": [["Hf", "4a", 0, 0.0795, 0], ["Hf", "4a", 0.0796, 0.4157, 0.2337], ["Hf", "4a", 0.1687, 0.4154, 0.5011], ["Hf", "4a", 0.3322, 0.0846, 0], ["Se", "4a", 0.0424, 0.2386, 0.6293], ["Se", "4a", 0.1227, 0.0827, 0.3692], ["Se", "4a", 0.2159, 0.2411, 0.1293], ["Se", "4a", 0.2902, 0.4148, 0.8685], ["Se", "4a", 0.3717, 0.2554, 0.629], ["Se", "4a", 0.4577, 0.0841, 0.3728]]}}, "values": {"formation_energy_eV_per_atom": -1.447, "energy_above_hull_meV_per_atom": 18, "cohesive_energy_eV_per_atom": 5.51, "band_gap_eV": 0.0, "states_at_fermi_level_per_eV_per_atom": 0.44, "unenhanced_sommerfeld_coefficient_mJ_per_K2_per_mol_of_atoms": 1.03, "density_g_per_cm3": 8.73, "volume_Å3_per_atom": 22.59, "magnetic_order": "none", "formation_energy_with_spin_orbit_eV_per_atom": -1.443, "band_gap_with_spin_orbit_eV": 0.0, "states_at_fermi_level_with_spin_orbit_per_eV_per_atom": 0.44, "dimensions_of_bonding": 3, "is_polar": true, "nearest_neighbours_Å": {"Hf–Se": 2.57}, "neighbours": {"Hf1 and Hf4": "6 Se at 2.59 to 2.73 Å [HfSe₆ octahedron, angles 86 to 96°]", "Hf2": "6 Se at 2.57 to 2.79 Å and 1 Hf at 3.34 Å [HfSe₆ octahedron, angles 85 to 97°]", "Hf3": "6 Se at 2.62 to 2.74 Å and 1 Hf at 3.34 Å [HfSe₆ octahedron, angles 87 to 94°]", "Se1, Se3 and Se5": "4 Hf at 2.57 to 2.74 Å", "Se2, Se4 and Se6": "4 Hf at 2.68 to 2.79 Å"}, "lowest_mixture_of_other_formulas": [{"formula": "HfSe2", "space_group": "P-3m1", "share_of_atoms": 0.6, "formation_energy_eV_per_atom": -1.554, "structure_is_from": "the Materials Project"}, {"formula": "HfSe", "space_group": "P-6m2", "share_of_atoms": 0.4, "formation_energy_eV_per_atom": -1.331, "structure_is_by_analogy": true}], "energy_above_that_mixture_meV_per_atom": 18}, "notes_on_the_results": {"notes": ["Through their 6 Se, Hf1 and Hf4 each share edges with 7 Hf, and corners with 4 Hf (Hf–Se–Hf 132 to 174°). Through its 6 Se, Hf2 shares a face with 1 Hf, edges with 3 Hf, and corners with 9 Hf (Hf–Se–Hf 132 to 174°). Through its 6 Se, Hf3 shares a face with 1 Hf, edges with 7 Hf, and a corner with 1 Hf (Hf–Se–Hf 173°).", "Learned potentials relaxed some other structures of this formula and put them higher, and DFT didn't calculate them, so one may still be lower.", "No lower state came from starting with parallel or opposed spins."]}, "run_times": {"relaxation_and_ground_state": ["The learned potential PET-MAD, first guess at the structure, which DFT may not use (20 atoms): 16 s on 4 vCPUs (AMD EPYC).", "r²SCAN single point, 5 runs (20 atoms, spin-polarised): from 19 s (24 k-points) to 1.7 min (72 k-points, light settings) on 16 vCPUs, summing to 3.5 min.", "r²SCAN single point, 5 runs (20 atoms): from 77 s (72 k-points, spin-polarised, light settings) to 2.1 min (72 k-points, light settings) on 4 vCPUs, summing to 8.2 min.", "r²SCAN single point, 2 runs (20 atoms, 72 k-points, spin-polarised, light settings): 4 to 5 s each on one H100 GPU.", "r²SCAN relaxation (20 atoms, 100 k-points, 8 steps): 2.1 min on 16 vCPUs (Intel Xeon).", "r²SCAN single point with band energies (20 atoms, 108 k-points, bands at 161 k-points): 72 s on 16 vCPUs (AMD EPYC).", "r²SCAN single point with density of states (20 atoms, 50 k-points, 400-point k-mesh for the density of states): 59 s on 16 vCPUs (AMD EPYC).", "r²SCAN+SOC single point with density of states (20 atoms, 50 k-points, 400-point k-mesh for the density of states): 7.2 min on 16 vCPUs (AMD EPYC).", "Together these used 4.6 vCPU-hours and 10 s of an H100."]}}